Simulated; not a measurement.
{"formula": "W2O2(PO4)(P2O7)", "space_group": "P-1", "property": "refractive index and optical absorption", "method": {"name": "r²SCAN+U by independent particles, moved to HSE06's gap, without excitons, local fields, phonons or spin–orbit coupling", "program": "dft", "known_error": "We have no test on magnets, and in our tests on 54 other crystals with direct gaps over 1.2 eV, it missed the refractive index measured below the gap by 3% on average."}, "notes": ["In a magnet one shift for all transitions is crude, and those within an ion's own shell, which colour many such crystals, are missing. If p, d or f levels of W form a band edge, spin–orbit coupling mixes them, which can brighten a weak or forbidden transition, though not one that parity forbids, and can shrink the spread between polarisations.", "Spin–orbit coupling, which is left out, may change the gap and this spectrum.", "The onsets share the error of HSE06's gap. In our one test on a magnet of a 4d or 5d metal HSE06's gap was about 2 eV wider than the measured one, and in 44 magnetic insulators of 3d metals it missed by 0.7 eV on average.", "Coordinates of k are in the reciprocal axes of the conventional cell.", "The remaining notes are on the crystal's structure and ground state.", "The gap in r²SCAN+U may be too narrow, but a U on Mo or W can also open a gap in a crystal that is really a metal.", "The magnetic orders were compared without spin–orbit coupling, which is strong on W, and can change which is lowest.", "r²SCAN+U can choose the wrong magnetic order, or give one to a crystal that really has none.", "A U can give moments to a compound with one d electron that really has none, as it does the metal SrVO₃, and VO₂, whose ions really pair."], "caution": "Some of these results are doubtful; see the notes after them.", "values": {"refractive_index_at_long_wavelengths": 1.84, "electronic_permittivity": 3.37, "refractive_index_at_589_nm": 1.9, "refractive_index_at_589_nm_by_polarisation": {"at 14° from a": 1.84, "at 16° from c": 1.9, "nearly perpendicular to the ac plane": 1.95}, "birefringence_at_long_wavelengths": 0.11, "birefringence_at_589_nm": 0.119, "abbe_number": null, "onset_of_direct_absorption_at_1_per_μm_eV": 1.11, "onset_above_band_gap_eV": 0.14, "onset_of_direct_absorption_at_10_per_μm_eV": 4.28, "direct_absorption_at_589_nm_per_μm": 0, "efficiency_of_an_ideal_solar_cell_0.5_μm_thick_by_direct_absorption_percent": 8.3}, "structure": {"cell": {"a": 6.348, "b": 7.489, "c": 11.429, "alpha": 77.28, "beta": 86.43, "gamma": 78.12}, "sites": [["W", "2i", 0.1949, 0.2021, 0.1005], ["W", "2i", 0.2477, 0.1957, 0.5973], ["P", "2i", 0.1161, 0.4576, 0.3212], ["P", "2i", 0.2577, 0.7861, 0.3327], ["P", "2i", 0.2719, 0.9473, 0.8857], ["O", "2i", 0.0723, 0.7913, 0.4232], ["O", "2i", 0.1059, 0.8214, 0.8909], ["O", "2i", 0.1115, 0.4615, 0.6497], ["O", "2i", 0.1335, 0.3512, 0.2184], ["O", "2i", 0.179, 0.3752, 0.9769], ["O", "2i", 0.2337, 0.1154, 0.7842], ["O", "2i", 0.2476, 0.334, 0.425], ["O", "2i", 0.2398, 0.6232, 0.2641], ["O", "2i", 0.2407, 0.9648, 0.2399], ["O", "2i", 0.2553, 0.0066, 0.0074], ["O", "2i", 0.3265, 0.9718, 0.5847], ["O", "2i", 0.4716, 0.7254, 0.3944], ["O", "2i", 0.4953, 0.8209, 0.8809]], "relaxed_in": "r²SCAN+U (U = 3 eV on W)", "starting_structure": "a calculated one from the Materials Project"}, "ground_state": {"method": "r²SCAN+U", "program": "dft", "energy_above_hull_meV_per_atom": 6, "magnetic_order": "ferromagnetic", "kind_of_order_is_decided_in_this_method": false}, "notes_on_the_results": {"notes": ["Every transition is moved down by 0.25 eV, which makes the least direct gap 1.00 eV, as in HSE06. The band gap in HSE06 is 0.97 eV, and without phonons nothing is absorbed between the two.", "The transition across r²SCAN+U's least direct gap, at a point near k = (0.04, 0.24, 0.32), is weak: its Kane energy 2|p|²/m is 0.02 eV, as a mean over polarisations. No transition at that point up to 3.0 eV higher has a mean Kane energy of 1 eV.", "Some polarisation reaches 1 per μm at 1.00 eV, and each has done so by 2.95 eV. But they don't all reach it at once until 3.42 eV.", "Up to 8 eV, the mean ε₂, smoothed by 0.1 eV, has peaks of 0.21 at 2.5 eV and 2.8 at 6.0 eV.", "The mean index rises by 0.0463 from 656 to 486 nm, for an Abbe number of 19.4, which doesn't count, since the crystal absorbs at or near those wavelengths.", "Sunlight (AM1.5G) offers 50.0 mA/cm² above the band gap of 0.97 eV, of which a film 500 nm thick on a mirror, with no reflection at its front, absorbs 14.0. With only the radiative loss of a perfect absorber with that gap, a film's efficiency would be 8.3%.", "HSE06 can hold up moments and open a false gap in a compound of a 4d or 5d metal that is really a metal, as many ruthenates and molybdates are.", "The remaining notes are on the crystal's structure and ground state.", "The magnetic order is undecided, since the lowest states are too close to rank with confidence."]}, "run_times": {"this_property": ["HSE06 single point with band energies, 2 runs (36 atoms, 18 k-points, bands at 10 k-points, spin-polarised): 39 to 98 s each on 32 vCPUs.", "PBEsol+U single point, 2 runs (36 atoms, 6 k-points, spin-polarised): 9 to 20 s each on 4 vCPUs (AMD EPYC).", "PBEsol+U search for the lowest filling of the orbitals (36 atoms, 6 k-points, spin-polarised, light settings): 56 s on 4 vCPUs (AMD EPYC).", "r²SCAN+U single point with independent-particle optics (36 atoms, 96 k-points, 24-point k-mesh for the optics, 252 bands, k·p interpolation between the k-points, spin-polarised): 2.3 min on 16 vCPUs (Intel Xeon).", "r²SCAN+U single point with independent-particle optics (36 atoms, 96 k-points, 1 k-point for the optics, 67 empty bands, spin-polarised): 82 s on 16 vCPUs (AMD EPYC).", "Together these used 2.3 vCPU-hours."]}}